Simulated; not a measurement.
{"formula": "Pt2AsO6", "space_group": "P4_2/mnm", "property": "optical response and colour of a metal", "method": {"name": "r²SCAN", "program": "dft", "known_error": "In our tests on 21 metals, its reflectance near 633 nm missed the measured one by 4 percentage points in the median, but by 19 to 28 in copper, TiN and AuAl₂, and in an earlier test by 38 in VN."}, "notes": ["The spectrum is that of independent particles, without local fields or spin–orbit coupling. The free electrons' damping isn't calculated, but taken as 0.1 eV. The transitions between bands are smeared by 0.1 eV, and their lifetimes, which would smooth peaks and dips, are left out.", "A reflectance is a flat surface's at normal incidence, and the colour is that of its mirror reflection in daylight. They and ε are means over polarisations. The film is free-standing and has that mean ε, and the sunlight is AM1.5G. The sphere is far smaller than the wavelength, and a value for a range is a mean over photon energy. The dip is the lowest clear local minimum from 390 to 750 nm, and its place is only rough.", "The lowest plasmon is taken as the first energy at which ε₁ rises through zero with an ε₂ under 2, or under 5 if that zero is sharp."], "structure": {"cell": {"a": 4.57, "c": 9.244}, "sites": [["Pt", "4e", 0, 0, 0.3318], ["As", "2a", 0, 0, 0], ["O", "4f", 0.2995, 0.2995, 0], ["O", "8j", 0.3115, 0.3115, 0.3418]], "relaxed_in": "r²SCAN", "starting_structure": "a calculated one from the Alexandria database"}, "values": {"unscreened_plasma_energy_of_free_electrons_eV": 2.67, "least_unscreened_plasma_energy_over_polarisations_eV": 1.31, "polarisation_of_plasmon_and_onset": "across c", "lowest_plasmon_eV": null, "interband_onset_eV": null, "reflectance_percent": {"450 nm": 20, "550 nm": 22, "633 nm": 38, "650 nm": 38}, "permittivity_at_633_nm": {"ε1": 0.53, "ε2": 7.7}, "dip_in_reflectance": {"wavelength_nm": 510, "reflectance_percent": 15}, "interband_ε2": {"0.5 eV": 11, "0.75 eV": 5.2, "1 eV": 7.6, "1.25 eV": 11, "1.5 eV": 9.5, "2 eV": 6.6, "3 eV": 4.1, "5 eV": 5.9}, "colour_CIELAB": {"L*": 57, "a*": 20, "b*": 8, "C*": 21}, "sunlight_absorbed_by_an_opaque_piece_percent": 66, "daylight_through_a_10_nm_film_percent": 66, "width_of_hyperbolic_range_eV": 0.42, "absorption_of_a_small_sphere_in_water_um2_per_um3": {"400 to 700 nm": 16, "700 to 1350 nm": 9.4}, "mean_interband_ε2_from_800_to_2500_nm": 8.6}, "ground_state": {"method": "r²SCAN", "program": "dft", "energy_above_hull_meV_per_atom": 76, "magnetic_order": "none"}, "notes_on_the_results": {"notes": ["The free electrons' plasma energy is 2.67 eV (3.1 across c and 1.3 along c). The plasmon is given for light polarised across c, where the crystal conducts best. That polarisation's ε₁ first rises through zero at 0.93 eV, but with an ε₂ of 6.5 that is too damped to count as a plasmon. That polarisation has no plasmon up to 24 eV.", "Up to 8 eV, the mean ε₂ of the transitions between bands has local peaks of 11 at 0.5 eV, 10 at 1.3 eV and 8.2 at 5.5 eV. For light polarised across c, the ε₂ of the transitions between bands is already over 1 at 0.3 eV, the lowest energy that is looked at, so no onset is given.", "At 633 nm, by axis, ε is −1.5 + 8.4i across c and 4.7 + 6.2i along c. Depending on the polarisation, it reflects 44% across c and 27% along c, a contrast of 16 points by the unrounded values.", "Between 0.5 and 5 eV, a small sphere of it in water absorbs with its most prominent peak at 2.10 eV, where its cross-section for each volume is 28 μm² per μm³ and ε is −0.87 + 4.8i for the polarisation that absorbs most. The sphere's plasmon needs ε₁ near −3.5 and a small ε₂.", "From 0.39 eV to 0.81 eV the crystal is hyperbolic: ε₁ is negative for one polarisation and positive for another, and in both larger in size than ε₂. The loss matters least at 0.42 eV, where ε is −35 + 26i across c and 7.6 + 5.7i along c. Its lower end is set by the positive ε₁, and just beyond it ε is 5.8 + 6.3i along c. Its upper end is set by the negative ε₁, and just beyond it ε is −6.0 + 6.4i across c."]}, "run_times": {"this_property": ["r²SCAN single point with independent-particle optics (18 atoms, 294 k-points, 147-point k-mesh for the optics, 173 bands, k·p interpolation between the k-points): 2.8 min on 4 vCPUs (Intel Xeon)."]}}